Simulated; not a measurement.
{"formula": "Ba2Pd6ZnBi", "space_group": "C2/m", "property": "orbital make-up of the electronic states", "method": {"name": "r²SCAN, with Löwdin's projections of the states", "program": "our DFT code", "known_error": "In our tests on 61 crystals, our DFT code and VASP agreed within 0.05 eV on a centre and 1 point on a share nine times in ten, but another choice of orbitals often changes a share by 10 to 60% of itself, and typically moves a centre by 0.1 eV, or by 0.3 for an early metal's d and 0.7 for a metal's p."}, "notes": ["Our DFT code projects the states on free atoms' orbitals, made orthogonal by Löwdin's method, and our own script averages over energy, so counts and shares are approximate.", "A shell's centre is the mean energy of the middle 80% of its filled states, over all its element's atoms, and its marks are the means around their 10% and 90% points. Its count includes its share of the bonds, so a formally empty shell has one too.", "In our tests against measurement (in arXiv:1505.05245 and arXiv:2007.11150), r²SCAN put the d states of Zn and Cd 1.6 to 3.2 eV too high.", "Energies are from the Fermi level, and states are counted down to −12 eV, or −17 for Ba 5p, Zn 3d, Bi 6s and Bi 6p. A shell may have gaps between its marks, so its centre is a mean and needn't be a level. Weight in a distant band can pull a mark far out, and the centre too.", "Densities of states are of both spins, and are converged to about 5%, except beside narrow peaks and in dips. Those at the Fermi level are averaged over about 0.1 eV, so beside a steep edge they take in its tail.", "The rest of the states lies in shells that aren't named, such as most elements' outer s, or in no orbital, as between the atoms. Most metals' empty p shells aren't projected on, so their neighbours' counts and shares take in part of that weight.", "The empty d shell of Ba is projected on for the shares, and not for the counts.", "The d shell of Ba is wide enough to take in part of the neighbours' states, so its weight at the Fermi level can be too high.", "These states are calculated without spin–orbit coupling, which would split Ba 5p and Bi 6p."], "values": {"filled_shells": {"Ba 5p": {"electrons_per_atom": 6.0, "centre_eV": -13.58, "lower_mark_eV": -13.7, "upper_mark_eV": -13.3}, "Pd 4d": {"electrons_per_atom": 9.5, "centre_eV": -2.58, "lower_mark_eV": -4.0, "upper_mark_eV": -1.3}, "Zn 3d": {"electrons_per_atom": 10.0, "centre_eV": -7.04, "lower_mark_eV": -7.2, "upper_mark_eV": -6.6}, "Bi 6s": {"electrons_per_atom": 1.7, "centre_eV": -11.56, "lower_mark_eV": -12.0, "upper_mark_eV": -6.7}, "Bi 6p": {"electrons_per_atom": 3.6, "centre_eV": -3.18, "lower_mark_eV": -5.4, "upper_mark_eV": -0.5}}, "states_at_the_fermi_level_per_eV_per_atom": 0.43, "mean_states_per_eV_per_atom_in_ranges_from_the_fermi_level": {"−1.5 to 0 eV": 0.69, "−0.3 to 0 eV": 0.33, "0 to 0.3 eV": 0.42, "0 to 1.5 eV": 0.38}, "shares_at_the_fermi_level_percent": {"Pd 4d": 43, "Bi 6p": 24, "Ba 5d": 10, "Bi 6s": 1, "the rest": 22}, "states_at_the_fermi_level_per_eV_per_atom_of_its_element": {"Ba 5d": 0.23, "Pd 4d": 0.31, "Zn 3d": 0.011, "Bi 6s": 0.039, "Bi 6p": 1.05}}, "structure": {"cell": {"a": 12.532, "b": 5.703, "c": 8.761, "beta": 131.6}, "sites": [["Ba", "4i", 0.2619, 0, 0.7199], ["Pd", "4i", 0.2439, 0, 0.0992], ["Pd", "8j", 0.0228, 0.2386, 0.7758], ["Zn", "2a", 0, 0, 0], ["Bi", "2d", 0, 0.5, 0.5]], "relaxed_in": "r²SCAN", "starting_structure": "a calculated one from the Alexandria database"}, "ground_state": {"method": "r²SCAN", "program": "our DFT code", "energy_above_hull_meV_per_atom": 85, "magnetic_order": "none"}, "notes_on_the_results": {"notes": ["Within 1.5 eV of the Fermi level the density of states, per eV and atom and averaged over about 0.1 eV, is highest (1.90) at the lower end of that range. Within 1.5 eV of the Fermi level it is lowest (0.26) at +0.70 eV."]}, "run_times": {"this_property": ["Our DFT code, r²SCAN single point with density of states, 2 runs (10 atoms, 7×7×7 k-mesh, 14×14×14 k-mesh for the density of states): 1.8 to 1.9 min each on 16 vCPUs (Intel Xeon).", "Of these, the runs added for the analysis of the shells (methods run: r²SCAN) used 30 vCPU-minutes.", "Of these, the runs added for the analysis of the Fermi level (methods run: r²SCAN) used 28 vCPU-minutes.", "A calculation may also rest on runs that weren't added for it."]}}